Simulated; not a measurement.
{"property": "binding of a point defect to a dislocation", "host": "GaAs", "host_structure": "zinc-blende", "dislocation": "30° Shockley partial", "burgers_vector": "1/6⟨112⟩, 2.31 Å long", "line": "⟨110⟩", "glide_plane": "{111}", "core": "Ga core", "form": "glide set, with its core atoms paired along the line", "defect": "Cr in place of Ga", "series": ["Substitutes for Ga, and its vacancy, at the 30° Shockley partial (Ga core) in GaAs, by defect", "Cr in place of Ga at the dislocations of GaAs, by dislocation"], "definition": "The defect's energy in the perfect crystal less that at its best place found at the core, each over the same cell without it, so that a positive value means attraction. The defect is defined by the atoms added and removed, and may take any shape. The main value has the Fermi level at the middle of each method's own gap, and on each side the charge that HSE06 makes stable there, among those found. The cores' own bands keep their filling.", "cell": "A periodic cell of 576 atoms, 16.0 Å long along the line, has two straight dislocations of opposite sign, joined by a ribbon of intrinsic stacking fault. Each lies 19 Å from the nearest other, and the cell was strained to cancel its mean stress, except along the line. The two cores are chemically unlike, and can carry opposite charges, which shifts each one's electrostatic potential. One dislocation takes the defect.", "method": "Plane-wave PAW DFT in our DFT code, at 0 K, with no vibrations or spin–orbit coupling. Every run has a cutoff of 330 eV (the middle of its fade, and below the program's default for many elements), with our DFT code's larger frozen core for As, and Gaussian smearing of 0.01 eV. r²SCAN relaxed the structures, at its own lattice. The values in HSE06 and a dielectric-dependent r²SCAN hybrid (8.6% exact exchange, which is 1/ε∞ in r²SCAN) are single points on those. Each supercell's energy follows our DFT code's search for lower electronic states, magnetic ones included. The reference is a perfect supercell of 576 atoms with the same length along the line. Forces are under 0.02 eV/Å, at the k-point (¼, ¼, ¼). Charged cells have Kumagai and Oba's correction, with r²SCAN's static permittivity (a mean of 13.7), and the two cells are aligned by the potential at the atoms farthest from the cores. A charge counts only where our own test finds its carriers bound to the defect, and not spread through the cell or along a core. A carrier that only a hybrid's own relaxation would trap is missed.", "search": "At the core the learned potential PET-OMat made 62 relaxations, from unlike sites and from random leaps. At each charge of the main search another learned potential relaxed 42 starts. DFT relaxed 22 structures: the lowest of those and some sites picked for their strain or bonding, and at other charges its own lowest and some with a bond opened. The perfect crystal was searched likewise, with 5 in DFT.", "known_errors": "This kind of calculation missed its small check against measurements. In Si, r²SCAN binds neutral O 44% and neutral B 90% more strongly than measured, and neutral Au 53% more weakly, though measurements average over sites. A weaker check of sites, mostly against images of nitride alloys, passed with 9 of 10: in eight cases in GaN, AlN and diamond (four from one experiment) r²SCAN puts the solute on the observed side of the core, as its size alone would, and in GaN it picks the dislocation that gathers more Al, but not the one that gathers more Mg. Binding energies in other hosts, and the charge levels, are unchecked. In 15 repeats, a cell with 1.8 times the atoms changed r²SCAN's binding by 0.025 eV (3%) on average, and by up to 0.08 eV (20%) for a charged dopant in GaAs. In 5, a longer line changed it by 0.016 eV (1%) on average. In 29 random cases, two searches from different seeds, one twice as wide and neither with exchanges of atoms, gave main values within 0.05 eV in 25. For a vacancy and an interstitial in SiC they differed by 0.6 and 0.7 eV (19 and 66%). In 6 cases the energy at some charge differed by over 0.1 eV, so the other charges and the levels are less sure. On 67 bindings in 14 semiconductors, r²SCAN in VASP differed by 0.024 eV (2%) on average, and at most by 0.18 eV (43%), for Cu in InP. That leaves out five in which VASP ended in another spin state, and those in which it gave no value. In 58 tests of r²SCAN, PBEsol and RPBE on small cells, these settings gave forces within 0.5% of those at 600 eV with the default cores.", "doubts": ["A charged defect's binding here includes the electrostatic potential of a charged line, which depends on the distance to the other core, and in a real crystal on its screening."], "charge": {"at_the_core": -1, "in_the_perfect_crystal": -1}, "binding_energy_eV": {"r²SCAN": 0.49, "HSE06": 0.53, "dielectric-dependent r²SCAN hybrid": 0.51}, "agreement": "All find attraction. They span 0.04 eV, or 8% of their mean size.", "second_code": {"about": "r²SCAN single points on the same structures and k-points, in VASP at 520 eV with its own PAW files and from the same starting moments, whose total was held during a warm-up in PBEsol, with the charge −1 on both sides.", "binding_eV": {"VASP": 0.51, "our DFT code": 0.49}}, "by_charge": {"+2": {"r²SCAN at the core": "4 As at 2.46–2.51 Å, 3.0 μB, but not stable while the clean core is neutral, so the core itself may hold these carriers", "r²SCAN in the perfect crystal": "not calculated"}, "+1": {"r²SCAN at the core": "4 As at 2.48–2.52 Å, 4.0 μB", "r²SCAN in the perfect crystal": "4 As at 2.43 Å, 2.0 μB", "binding_eV": {"r²SCAN": 0.51, "HSE06": 1.09}}, "0": {"r²SCAN at the core": "4 As at 2.46–2.52 Å, 3.0 μB", "r²SCAN in the perfect crystal": "4 As at 2.44–2.46 Å, 3.0 μB", "binding_eV": {"r²SCAN": 0.49, "HSE06": 0.56}}, "−1": {"r²SCAN at the core": "4 As at 2.49–2.55 Å, 4.0 μB", "r²SCAN in the perfect crystal": "4 As at 2.46–2.48 Å, 4.0 μB", "binding_eV": {"r²SCAN": 0.49, "HSE06": 0.53}}, "−2": {"r²SCAN at the core": "not calculated", "r²SCAN in the perfect crystal": "4 As at 2.47 Å, 5.0 μB, and metastable, as freeing carriers to a band gains 0.27 eV"}}, "charge_levels": {"about": "Transitions between the charges that count, in eV above the perfect crystal's valence edge, so with no shallow, hydrogen-like ones. HSE06 has only the charges that r²SCAN makes stable, or nearly so, in or near its gap, at the core or in the crystal. The core's are given only within the window in which the clean core stays neutral, as judged by the clean array's bands and by opening a bond to trap two carriers.", "r²SCAN": {"crystal's_gap": 0.96, "in_the_perfect_crystal": {"+1/0": 0.17, "0/−1": 0.65}, "window": [0.18, 0.88], "at_the_core": {"0/−1": 0.65}, "binding_eV_with_the_Fermi_level_at_the_window's_ends": [0.51, 0.49]}, "HSE06": {"crystal's_gap": 1.36, "in_the_perfect_crystal": {"+1/0": 0.09, "0/−1": 0.62}, "window": [0.42, 1.27], "at_the_core": {"+1/0": 0.62, "0/−1": 0.64}, "binding_eV_with_the_Fermi_level_at_the_window's_ends": [0.76, 0.53]}}, "by_place": {"about": "r²SCAN's binding at each unlike place that it relaxed, with the charge 0 there and in the perfect crystal.", "columns": ["x from the core's middle (Å)", "y", "the clean site's volume (% over the crystal's)", "nearest atoms", "binding (eV)"], "rows": [[1.8, -2.7, 4.0, "4 As at 2.46–2.52 Å", 0.49], [1.8, -2.7, 5.0, "4 As at 2.47–2.51 Å", 0.48], [3.2, 0.6, 1.4, "4 As at 2.43–2.48 Å", 0.43], [-3.0, 0.6, 0.2, "4 As at 2.43–2.47 Å", 0.39], [-0.9, 3.6, -4.7, "4 As at 2.41–2.47 Å", 0.23], [0.2, 0.6, -0.4, "3 As + 1 Ga at 2.41–2.58 Å", 0.15], [-0.2, 0.6, -1.0, "3 As + 2 Ga at 2.48–2.97 Å, with 5 μB, for 3 in the crystal", 0.06], [11.2, -9.3, 0.0, "4 As at 2.44–2.46 Å", 0.02, "between the dislocations"], [3.0, 0.5, -3.3, "4 As + 1 Ga at 2.50–2.95 Å, with 5 μB, for 3 in the crystal", -0.13]]}, "structures_in_r²SCAN": {"about": "Of the main states. Atoms are given in Å from the guest, with z along the line, and at the core y normal to {111}. The crystal's nearest neighbours are 2.45 Å apart. A Löwdin charge depends on its basis, and suits only a comparison of the two places.", "clean_core": {"period_ang": 8.02, "in_8.02_ang_of_line": {"rings_of_3_4_5_or_7_atoms": {"5": 3}, "atoms_without_their_four_usual_neighbours": {"Ga bonded to 3 As and 1 Ga": 2}}, "shortest_and_longest_bonds_ang": {"Ga–As": [2.41, 2.56], "Ga–Ga": [2.48, 2.48]}, "least_and_greatest_bond_angle_deg": [88, 129]}, "at_the_core": {"ang_from_the_core's_middle": 3.3, "side": "away from the extra half-plane (stretched)", "clean_site's_Voronoi_volume_percent_over_the_crystal's": 5.0, "clean_site's_neighbours": {"As": 4}, "electron's_potential_energy_at_the_clean_site_over_the_far_atoms'_eV": 0.03, "nearest_atoms": "4 As at 2.49–2.55 Å", "ang_off_its_site": 0.03, "host_atoms_that_moved_over_0.3_bonds": 0, "Lowdin_charge_e": 0.84, "moment_added_to_the_cell_muB": 4.0, "guest's_Hirshfeld_moment_muB": 3.67, "charge_correction_eV": 0.05, "atoms": ["Cr 0.00 0.00 0.00", "As 1.32 -0.81 1.95", "As 0.19 2.43 0.58", "As 1.18 -0.99 -1.97", "As -2.37 -0.74 -0.59", "Ga 1.39 3.19 -1.44", "Ga -3.57 -0.01 1.38", "Ga 1.19 -3.26 1.87", "Ga 0.13 -0.03 3.95", "Ga 0.08 -0.09 -3.98", "Ga 3.51 -0.12 -1.89", "Ga -2.36 -3.20 -0.42", "Ga 1.19 -3.39 -2.16", "Ga 3.64 -0.08 2.13", "Ga -1.78 3.50 1.54", "As -2.28 -0.75 3.49", "As 0.40 2.34 -3.54", "Ga 1.55 3.22 2.44"]}, "in_the_perfect_crystal": {"nearest_atoms": "4 As at 2.46–2.48 Å", "ang_off_its_site": 0.06, "host_atoms_that_moved_over_0.3_bonds": 0, "Lowdin_charge_e": 0.86, "moment_added_to_the_cell_muB": 4.0, "guest's_Hirshfeld_moment_muB": 3.57, "charge_correction_eV": 0.05, "atoms": ["Cr 0.00 0.00 0.00", "As 1.15 -0.86 -2.00", "As -2.31 -0.86 -0.12", "As 1.25 -0.86 1.95", "As 0.03 2.48 -0.05", "Ga -3.43 -0.04 1.90", "Ga 0.07 -0.04 3.93", "Ga -1.12 3.28 1.93", "Ga 3.45 -0.04 -2.03", "Ga 0.03 -0.04 -4.01", "Ga 2.31 3.28 -0.03", "Ga -1.13 3.28 -2.03", "Ga 1.21 -3.28 1.98", "Ga -2.32 -3.28 -0.06", "Ga 3.52 -0.04 2.00", "Ga -3.49 -0.04 -2.06", "Ga 1.18 -3.29 -2.05"]}}, "run_times": ["r²SCAN relaxation of the host alone in the dipole's cell, with a search for lower electronic states, in our DFT code (576 atoms): 48 s on one H200.", "a search of a defect's sites and shapes, with the learned potential PET-OMat, 2 runs (576 atoms): 223 to 229 s each on 16 vCPUs (AMD EPYC).", "r²SCAN relaxation of the defect in the dipole's cell, with a search for lower electronic states, in our DFT code, 21 runs (576 atoms): 73 to 133 s each on one H200.", "relaxations with a learned potential, and not DFT, 8 runs (576 atoms): 5 to 11 s each on one shared H100.", "r²SCAN relaxation of the defect in the dipole's cell, with a search for lower electronic states, in our DFT code (576 atoms): 168 s on one H100.", "r²SCAN relaxation of the host after the guest has left, in the dipole's cell, with a search for lower electronic states, in our DFT code, 2 runs (576 atoms): 62 to 64 s each on one H200.", "HSE06 single point of the defect in the dipole's cell, with a search for lower electronic states, in our DFT code, 3 runs (576 atoms): 252 to 322 s each on one H200.", "HSE06 single point of the host alone in the dipole's cell, with a search for lower electronic states, in our DFT code (576 atoms): 93 s on one H100.", "HSE06 single point of the defect in the dipole's cell, with a search for lower electronic states, in our DFT code (576 atoms): 277 s on one H100.", "r²SCAN relaxation of carriers that the clean core traps, in the dipole's cell, with a search for lower electronic states, in our DFT code, 2 runs (576 atoms): 45 to 261 s each on one H200.", "HSE06 single point of carriers that the clean core traps, in the dipole's cell, with a search for lower electronic states, in our DFT code (576 atoms): 93 s on one H200.", "dielectric-dependent r²SCAN hybrid single point of the defect in the dipole's cell, with a search for lower electronic states, in our DFT code (576 atoms): 297 s on one H200.", "dielectric-dependent r²SCAN hybrid single point of the host alone in the dipole's cell, with a search for lower electronic states, in our DFT code (576 atoms): 113 s on one H200.", "r²SCAN relaxation of the host alone in the perfect supercell, with a search for lower electronic states, in our DFT code (576 atoms): 41 s on one H100.", "r²SCAN relaxation of the defect in the perfect supercell, with a search for lower electronic states, in our DFT code, 5 runs (576 atoms): 138 to 181 s each on one H200.", "HSE06 single point of the defect in the perfect supercell, with a search for lower electronic states, in our DFT code, 3 runs (576 atoms): 120 to 516 s each on one H200.", "HSE06 single point of the host alone in the perfect supercell, with a search for lower electronic states, in our DFT code (576 atoms): 87 s on one H200.", "HSE06 single point of the defect in the perfect supercell, with a search for lower electronic states, in our DFT code (576 atoms): 365 s on one H100.", "dielectric-dependent r²SCAN hybrid single point of the defect in the perfect supercell, with a search for lower electronic states, in our DFT code (576 atoms): 450 s on one H200.", "dielectric-dependent r²SCAN hybrid single point of the host alone in the perfect supercell, with a search for lower electronic states, in our DFT code (576 atoms): 114 s on one H200."]}